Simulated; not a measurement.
{"formula": "La3Fe2Si2N3", "space_group": "I4/mmm", "property": "optical response and colour of a metal", "method": {"name": "r²SCAN", "program": "dft", "known_error": "In our tests on 21 metals, its reflectance near 633 nm missed the measured one by 4 percentage points in the median, but by 19 to 28 in copper, TiN and AuAl₂, and in an earlier test by 38 in VN."}, "notes": ["The spectrum is that of independent particles, without local fields or spin–orbit coupling. The free electrons' damping isn't calculated, but taken as 0.1 eV. The transitions between bands are smeared by 0.1 eV, and their lifetimes, which would smooth peaks and dips, are left out.", "A reflectance is a flat surface's at normal incidence, and the colour is that of its mirror reflection in daylight. They and ε are means over polarisations. The film is free-standing and has that mean ε, and the sunlight is AM1.5G. The sphere is far smaller than the wavelength, and a value for a range is a mean over photon energy.", "These are the figures of the magnetic order that is given, and can change much with that order. The plasma energy and colour can be far off if the moments are false. r²SCAN misplaces the f levels of La, so the transitions from or to them are unreliable.", "The lowest plasmon is taken as the first energy at which ε₁ rises through zero with an ε₂ under 2, or under 5 if that zero is sharp. The strongest peak of energy loss can lie far higher. Over 8 eV ε₁ often grazes zero, so the plasmon can be many eV wide, and another zero could have counted. Its energy hasn't been tested against measurement.", "The remaining notes are on the crystal's structure and ground state.", "r²SCAN can give a metal moments that are too large, or that the real one lacks, and can choose the wrong order."], "caution": "The crystal's structure or ground state is in some doubt; see the notes after the results.", "structure": {"cell": {"a": 3.786, "c": 22.622}, "sites": [["La", "2a", 0, 0, 0], ["La", "4e", 0, 0, 0.383], ["Fe", "4d", 0, 0.5, 0.25], ["Si", "4e", 0, 0, 0.1885], ["N", "2b", 0, 0, 0.5], ["N", "4e", 0, 0, 0.1104]], "relaxed_in": "r²SCAN", "starting_structure": "a calculated one from the Open Quantum Materials Database"}, "values": {"unscreened_plasma_energy_of_free_electrons_eV": 2.6, "least_unscreened_plasma_energy_over_polarisations_eV": 1.49, "polarisation_of_plasmon_and_onset": "across c", "lowest_plasmon_eV": 13.45, "interband_onset_eV": null, "reflectance_percent": {"450 nm": 36, "550 nm": 33, "633 nm": 33, "650 nm": 34}, "permittivity_at_633_nm": {"ε1": 7.0, "ε2": 8.5}, "interband_ε2": {"0.5 eV": 13, "0.75 eV": 7.1, "1 eV": 6.7, "1.25 eV": 7.7, "1.5 eV": 9.7, "2 eV": 8.4, "3 eV": 9.0, "5 eV": 6.0}, "colour_CIELAB": {"L*": 64, "a*": 1, "b*": -3, "C*": 3}, "sunlight_absorbed_by_an_opaque_piece_percent": 63, "daylight_through_a_10_nm_film_percent": 43, "width_of_hyperbolic_range_eV": 0.0, "absorption_of_a_small_sphere_in_water_um2_per_um3": {"400 to 700 nm": 14, "700 to 1350 nm": 6.9}, "mean_interband_ε2_from_800_to_2500_nm": 8.0}, "ground_state": {"method": "r²SCAN", "program": "dft", "energy_above_hull_meV_per_atom": 0, "magnetic_order": "ferromagnetic", "kind_of_order_is_decided_in_this_method": false}, "notes_on_the_results": {"notes": ["The free electrons' plasma energy is 2.60 eV (3.0 across c and 1.5 along c). The plasmon is given for light polarised across c, where the crystal conducts best. That polarisation's ε₁ first rises through zero at 0.89 eV, but with an ε₂ of 8.5 that is too damped to count as a plasmon. The lowest zero that is sharp, or has little loss, is the plasmon at 13.45 eV.", "Up to 8 eV, the mean ε₂ of the transitions between bands has a local peak of 11 at 1.6 eV. For light polarised across c, the ε₂ of the transitions between bands is already over 1 at 0.3 eV, the lowest energy that is looked at, so no onset is given. A clear window, in which it stays under 1 just above the plasmon, is looked for only where the plasmon lies under 5 eV.", "At 633 nm, depending on the polarisation, it reflects 31% across c and 39% along c, a contrast of 8 points.", "Between 0.5 and 5 eV, a small sphere of it in water absorbs with its most prominent peak at 0.84 eV, where its cross-section for each volume is 7.5 μm² per μm³ and ε is −1.9 + 8.7i for the polarisation that absorbs most. By 5 eV that cross-section has risen further, to 35. The sphere's plasmon needs ε₁ near −3.5 and a small ε₂.", "From 0.39 eV to 0.89 eV, ε₁ is negative for one polarisation and positive for another, and that is the widest of several such stretches. But to count as hyperbolic it has to be larger in size than ε₂ in both, and no such range is 0.05 eV wide. Within that stretch it comes nearest at 0.67 eV, where ε is −11 + 12i across c and 6.4 + 7.2i along c.", "The remaining notes are on the crystal's structure and ground state.", "The magnetic order is undecided, since the lowest states are too close to rank with confidence."]}, "run_times": {"this_property": ["r²SCAN single point with independent-particle optics (10 atoms, 784 k-points, 95 empty bands, k·p interpolation between the k-points, spin-polarised): 29 min on 16 vCPUs (AMD EPYC)."]}}